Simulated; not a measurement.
{"formula": "LaCeS2F2", "space_group": "P4mm", "property": "refractive index and optical absorption", "method": {"name": "r²SCAN by independent particles, moved to HSE06's gap, without excitons, local fields, phonons or spin–orbit coupling", "program": "dft", "known_error": "We have no test on magnets, and in our tests on 54 other crystals with direct gaps over 1.2 eV, it missed the refractive index measured below the gap by 3% on average."}, "notes": ["Spin–orbit coupling, which is left out, splits a partly filled f shell, and may change the gap and this spectrum markedly.", "The onsets share the error of HSE06's gap. We have no test on such magnets, and in our tests on 44 magnetic insulators of 3d metals HSE06 missed the measured gap by 0.7 eV on average.", "The remaining notes are on the crystal's structure and ground state.", "r²SCAN leaves the 4f electron of trivalent Ce at the Fermi level, which can make an insulator a metal. A partly filled 4f shell has several states in r²SCAN, and a calculation can end in one that is up to 0.1 eV per atom above the lowest.", "Beside the open 4f shell of trivalent Ce, Eu or Yb, the gap in r²SCAN usually opens at the 4f levels, and was 4 to 8 times too narrow in our tests on five oxides.", "r²SCAN can choose the wrong magnetic order, or give one to a crystal that really has none."], "caution": "Some of these results are doubtful; see the notes after them.", "values": {"refractive_index_at_long_wavelengths": 2.18, "electronic_permittivity": 4.75, "refractive_index_at_589_nm": 2.3, "refractive_index_at_589_nm_by_polarisation": {"across c": 2.37, "along c": 2.14}, "birefringence_at_long_wavelengths": 0.155, "birefringence_at_589_nm": 0.315, "abbe_number": null, "onset_of_direct_absorption_at_1_per_μm_eV": 2.19, "onset_above_band_gap_eV": 0.02, "onset_of_direct_absorption_at_10_per_μm_eV": 4.72, "direct_absorption_at_589_nm_per_μm": 0, "efficiency_of_an_ideal_solar_cell_0.5_μm_thick_by_direct_absorption_percent": 15.5}, "structure": {"cell": {"a": 4.025, "c": 6.966}, "sites": [["La", "1a", 0, 0, 0], ["Ce", "1b", 0.5, 0.5, 0.4602], ["S", "1a", 0, 0, 0.5758], ["S", "1b", 0.5, 0.5, 0.8775], ["F", "2c", 0.5, 0, 0.2296]], "relaxed_in": "r²SCAN", "starting_structure": "a calculated one from the Open Quantum Materials Database"}, "ground_state": {"method": "r²SCAN", "program": "dft", "energy_above_hull_meV_per_atom": 1, "magnetic_order": "ferromagnetic", "kind_of_order_is_decided_in_this_method": false}, "notes_on_the_results": {"notes": ["Every transition is moved up by 1.84 eV, which makes the least direct gap 2.17 eV, as in HSE06. That is also its band gap.", "The transition across r²SCAN's least direct gap, at Γ, is weak: its Kane energy 2|p|²/m is 0.12 eV, as a mean over polarisations (0.17 across c and 0.00 along c). The first transition at that point whose mean Kane energy is 1 eV or more lies 2.78 eV higher.", "Some polarisation reaches 1 per μm at 2.17 eV, and at 4.32 eV all of them do, a spread of 2.15 eV. By axis, it is first reached at 2.17 eV across c and 4.32 eV along c. In between, the strongest absorption falls back to 0.28 per μm, at 3.88 eV.", "Up to 9 eV, the mean ε₂, smoothed by 0.1 eV, has peaks of 0.40 at 2.7 eV and 9.8 at 8.6 eV.", "The mean index rises by 0.0251 from 656 to 486 nm, for an Abbe number of 51.6, which doesn't count, since the crystal absorbs at or near those wavelengths.", "Sunlight (AM1.5G) offers 11.2 mA/cm² above the band gap of 2.17 eV, of which a film 500 nm thick on a mirror, with no reflection at its front, absorbs 9.0. With only the radiative loss of a perfect absorber with that gap, a film's efficiency would be 15.5%. That is as uncertain as the absorption near the edge.", "The shift exceeds the gap that it corrects, so the strength of the absorption near the edge is uncertain. Where that absorption is strong, the index is uncertain too, even at long wavelengths. In a magnet one shift for all transitions is crude, and those within an ion's own shell, which colour many such crystals, are missing. r²SCAN misplaces the f levels of La and Ce, so the transitions from or to them are unreliable.", "The order of its spins splits polarisations that the given structure makes alike, so the spread of the onsets is unsure, and the birefringence may owe something to that order.", "The remaining notes are on the crystal's structure and ground state.", "The magnetic order is undecided, since the lowest states are too close to rank with confidence.", "The gap depends on the order: in r²SCAN and on the same k-points, another state, with opposed spins and no net moment, has a gap that is 0.05 eV wider."]}, "run_times": {"this_property": ["HSE06 single point with band energies (6 atoms, 75 k-points, bands at 5 k-points, spin-polarised): 95 s on 16 vCPUs (AMD EPYC).", "r²SCAN single point with independent-particle optics, 2 runs (6 atoms, 392 k-points, spin-polarised): 1.8 min (1 k-point for the optics, 32 empty bands) and 9.2 min (47 empty bands, k·p interpolation between the k-points) on 4 vCPUs (Intel Xeon).", "Together these used 69 vCPU-minutes."]}}